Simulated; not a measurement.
{"formula": "PdAgSn2", "space_group": "P-3m1", "property": "optical response and colour of a metal", "method": {"name": "r²SCAN", "program": "dft", "known_error": "In our tests on 21 metals, its reflectance near 633 nm missed the measured one by 4 percentage points in the median, but by 19 to 28 in copper, TiN and AuAl₂, and in an earlier test by 38 in VN."}, "notes": ["The spectrum is that of independent particles, without local fields or spin–orbit coupling. The free electrons' damping isn't calculated, but taken as 0.1 eV. The transitions between bands are smeared by 0.1 eV, and their lifetimes, which would smooth peaks and dips, are left out.", "A reflectance is a flat surface's at normal incidence, and the colour is that of its mirror reflection in daylight. They and ε are means over polarisations. The film is free-standing and has that mean ε, and the sunlight is AM1.5G. The sphere is far smaller than the wavelength, and a value for a range is a mean over photon energy.", "r²SCAN puts the filled d bands of Ag too high, so any transitions from them begin too low, in a true metal by some tenths of an eV.", "The lowest plasmon is taken as the first energy at which ε₁ rises through zero with an ε₂ under 2, or under 5 if that zero is sharp. The strongest peak of energy loss can lie far higher. Over 8 eV ε₁ often grazes zero, so the plasmon can be many eV wide, and another zero could have counted. Its energy hasn't been tested against measurement."], "structure": {"cell": {"a": 4.203, "c": 5.634}, "sites": [["Pd", "1a", 0, 0, 0], ["Ag", "1b", 0, 0, 0.5], ["Sn", "2d", "1/3", "2/3", 0.2228]], "relaxed_in": "r²SCAN", "starting_structure": "a guess, made by putting other elements into another crystal's structure, and relaxing or resizing it with learned potentials"}, "values": {"unscreened_plasma_energy_of_free_electrons_eV": 6.98, "least_unscreened_plasma_energy_over_polarisations_eV": 5.76, "polarisation_of_plasmon_and_onset": "across c", "lowest_plasmon_eV": 12.72, "interband_onset_eV": null, "reflectance_percent": {"450 nm": 72, "550 nm": 72, "633 nm": 77, "650 nm": 77}, "permittivity_at_633_nm": {"ε1": -19, "ε2": 14}, "interband_ε2": {"0.5 eV": 48, "0.75 eV": 59, "1 eV": 45, "1.25 eV": 35, "1.5 eV": 30, "2 eV": 13, "3 eV": 5.8, "5 eV": 4.0}, "plasmonic_quality_−ε1/ε2_at_633_nm": 1.3, "colour_CIELAB": {"L*": 89, "a*": 1, "b*": 2, "C*": 2}, "sunlight_absorbed_by_an_opaque_piece_percent": 24, "daylight_through_a_10_nm_film_percent": 26, "width_of_hyperbolic_range_eV": 0.0, "absorption_of_a_small_sphere_in_water_um2_per_um3": {"400 to 700 nm": 18, "700 to 1350 nm": 2.7}, "mean_interband_ε2_from_800_to_2500_nm": 44}, "ground_state": {"method": "r²SCAN", "program": "dft", "energy_above_hull_meV_per_atom": 45, "magnetic_order": "none"}, "notes_on_the_results": {"notes": ["The free electrons' plasma energy is 6.98 eV (7.5 across c and 5.8 along c). The plasmon is given for light polarised across c, where the crystal conducts best. That polarisation's ε₁ first rises through zero at 5.57 eV, but with an ε₂ of 4.2 that is too damped to count as a plasmon. With such a loss a zero counts only if its width is under a fifth of its energy, and this one's width is more than that energy. The lowest zero that is sharp, or has little loss, is the plasmon at 12.72 eV.", "Up to 8 eV, the mean ε₂ of the transitions between bands has local peaks of 59 at 0.8 eV, 7.3 at 3.6 eV and 5.6 at 5.9 eV. For light polarised across c, the ε₂ of the transitions between bands is already over 1 at 0.3 eV, the lowest energy that is looked at, so no onset is given. A clear window, in which it stays under 1 just above the plasmon, is looked for only where the plasmon lies under 5 eV.", "At 633 nm, by axis, ε is −23 + 13i across c and −9.8 + 17i along c. Depending on the polarisation, it reflects 83% across c and 65% along c, a contrast of 18 points.", "Between 0.5 and 5 eV, a small sphere of it in water absorbs with its most prominent peak at 4.96 eV, where its cross-section for each volume is 120 μm² per μm³ and ε is −2.0 + 3.2i for the polarisation that absorbs most. The sphere's plasmon needs ε₁ near −3.5 and a small ε₂."]}, "run_times": {"this_property": ["r²SCAN single point with independent-particle optics (4 atoms, 800 k-points, 65 bands, k·p interpolation between the k-points): 48 s on 4 vCPUs (AMD EPYC)."]}}